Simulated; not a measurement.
{"series": "Core levels after a step on amorphous SiO₂ with 4.1 OH per nm²: first a precursor of P binds at O–H and loses Cl as HCl; and in this step the grafted group loses Cl as HCl to another O–H", "what_changes": "the rest of the precursor", "about": "These values are gathered from the members' own records, and the series may have further members that aren't given here. A pair of members is compared in the methods that have both. The methods disagree on it if two put it in opposite orders, each by more than any stated margin, and it's otherwise too close to tell if one is within that margin. Signs are counted likewise. A percentage is null where the mean size is within the margin. Agreement between methods doesn't show that they're right.", "quantities": [{"quantity": "P 2p3/2 binding energy from the clean face's vacuum level, in eV", "methods_and_checks": ["Plane-wave PAW DFT in VASP 6.6.1, as the difference of total energies with and without a core hole, corrected on a surface for the hole's periodic images. Each functional takes the same structure, which r²SCAN+rVV10 in our DFT code relaxed, mostly from a learned potential's proposal. Each element's binding energies are tied to one measured line, so the functionals' agreement on their size shows little, and it's their changes between members that test them. The runs have a frozen core, and on our test molecules r²SCAN's 2p shifts of Al, Si, P and S were on average 6 to 7% larger than all-electron PySCF's, by up to 0.6 eV, and some metals' were off by as large a share or more. A small shift whose initial- and final-state parts nearly cancel can be off by a larger one. A member with unlike atoms of an element gives the sort that its note names. Unless the quantity names an element, that atom can be of another element from one member to the next, as the one that binds comes first. Outside metals each face has its own zero, its vacuum level, so a change of binding energy between faces includes that of their potentials, and spectra wouldn't show it as it stands. Members can differ in their site and coverage, and their own records have the known errors."], "members": [{"member": "PCl₃", "note": "2p3/2 of P in ClP, bonded to Cl, and to 2 O of the surface; its sort is unchecked against measurements", "r²SCAN": 139.3, "HSE06": 139.47, "PBEsol": 139.09}, {"member": "POCl₃", "note": "2p3/2 of P in ClOP, bonded to O and Cl, and to 2 O of the surface; its sort is unchecked against measurements", "r²SCAN": 140.74, "HSE06": 140.87, "PBEsol": 140.37}], "agreement": {"margin": 0.1, "all methods": {"on_each_member's_sign": {"agree": 2, "disagree": 0}, "on_each_pair's_order": {"agree": 1, "disagree": 0}}, "HSE06 against r²SCAN": {"on_each_member's_sign": {"agree": 2, "disagree": 0}, "on_each_pair's_order": {"agree": 1, "disagree": 0}, "mean_difference": 0.15, "mean_absolute_difference_as_percent_of_the_mean_size": 0.1, "mean_absolute_difference_in_changes_between_members_as_percent_of_their_mean_size": 2.8}, "PBEsol against r²SCAN": {"on_each_member's_sign": {"agree": 2, "disagree": 0}, "on_each_pair's_order": {"agree": 1, "disagree": 0}, "mean_difference": -0.29, "mean_absolute_difference_as_percent_of_the_mean_size": 0.2, "mean_absolute_difference_in_changes_between_members_as_percent_of_their_mean_size": 11.1}}}, {"quantity": "Cl 2p3/2 binding energy from the clean face's vacuum level, in eV", "methods_and_checks": ["Plane-wave PAW DFT in VASP 6.6.1, as the difference of total energies with and without a core hole, corrected on a surface for the hole's periodic images. Each functional takes the same structure, which r²SCAN+rVV10 in our DFT code relaxed, mostly from a learned potential's proposal. Each element's binding energies are tied to one measured line, so the functionals' agreement on their size shows little, and it's their changes between members that test them. The runs have a frozen core, and on our test molecules r²SCAN's 2p shifts of Al, Si, P and S were on average 6 to 7% larger than all-electron PySCF's, by up to 0.6 eV, and some metals' were off by as large a share or more. A small shift whose initial- and final-state parts nearly cancel can be off by a larger one. A member with unlike atoms of an element gives the sort that its note names. Unless the quantity names an element, that atom can be of another element from one member to the next, as the one that binds comes first. Outside metals each face has its own zero, its vacuum level, so a change of binding energy between faces includes that of their potentials, and spectra wouldn't show it as it stands. Members can differ in their site and coverage, and their own records have the known errors."], "members": [{"member": "PCl₃", "note": "2p3/2 of Cl in ClP, bonded to P; its sort is unchecked against measurements", "r²SCAN": 205.38, "HSE06": 205.38, "PBEsol": 205.33}, {"member": "POCl₃", "note": "2p3/2 of Cl in ClOP, bonded to P; its sort is unchecked against measurements", "r²SCAN": 206.63, "HSE06": 206.67, "PBEsol": 206.54}], "agreement": {"margin": 0.1, "all methods": {"on_each_member's_sign": {"agree": 2, "disagree": 0}, "on_each_pair's_order": {"agree": 1, "disagree": 0}}, "HSE06 against r²SCAN": {"on_each_member's_sign": {"agree": 2, "disagree": 0}, "on_each_pair's_order": {"agree": 1, "disagree": 0}, "mean_difference": 0.02, "mean_absolute_difference_as_percent_of_the_mean_size": 0.0, "mean_absolute_difference_in_changes_between_members_as_percent_of_their_mean_size": 3.2}, "PBEsol against r²SCAN": {"on_each_member's_sign": {"agree": 2, "disagree": 0}, "on_each_pair's_order": {"agree": 1, "disagree": 0}, "mean_difference": -0.07, "mean_absolute_difference_as_percent_of_the_mean_size": 0.0, "mean_absolute_difference_in_changes_between_members_as_percent_of_their_mean_size": 3.2}}}, {"quantity": "shift from the substrate's own line, of a surface atom that the species has changed, in eV", "methods_and_checks": ["Plane-wave PAW DFT in VASP 6.6.1, as the difference of total energies with and without a core hole, corrected on a surface for the hole's periodic images. Each functional takes the same structure, which r²SCAN+rVV10 in our DFT code relaxed, mostly from a learned potential's proposal. Each element's binding energies are tied to one measured line, so the functionals' agreement on their size shows little, and it's their changes between members that test them. The runs have a frozen core, and on our test molecules r²SCAN's 2p shifts of Al, Si, P and S were on average 6 to 7% larger than all-electron PySCF's, by up to 0.6 eV, and some metals' were off by as large a share or more. A small shift whose initial- and final-state parts nearly cancel can be off by a larger one. A member with unlike atoms of an element gives the sort that its note names. Unless the quantity names an element, that atom can be of another element from one member to the next, as the one that binds comes first. Outside metals each face has its own zero, its vacuum level, so a change of binding energy between faces includes that of their potentials, and spectra wouldn't show it as it stands. Members can differ in their site and coverage, and their own records have the known errors."], "members": [{"member": "PCl₃", "note": "1s of surface O bonded to Si, and to P of the species; its sort is unchecked against measurements", "r²SCAN": 0.44, "HSE06": 0.46, "PBEsol": 0.45}, {"member": "POCl₃", "note": "1s of surface O bonded to Si, and to P of the species; its sort is unchecked against measurements", "r²SCAN": 1.13, "HSE06": 1.16, "PBEsol": 1.11}], "agreement": {"margin": 0.1, "all methods": {"on_each_member's_sign": {"agree": 2, "disagree": 0}, "on_each_pair's_order": {"agree": 1, "disagree": 0}}, "HSE06 against r²SCAN": {"on_each_member's_sign": {"agree": 2, "disagree": 0}, "on_each_pair's_order": {"agree": 1, "disagree": 0}, "mean_difference": 0.025, "mean_absolute_difference_as_percent_of_the_mean_size": 3.2, "mean_absolute_difference_in_changes_between_members_as_percent_of_their_mean_size": 1.4}, "PBEsol against r²SCAN": {"on_each_member's_sign": {"agree": 2, "disagree": 0}, "on_each_pair's_order": {"agree": 1, "disagree": 0}, "mean_difference": -0.005, "mean_absolute_difference_as_percent_of_the_mean_size": 1.9, "mean_absolute_difference_in_changes_between_members_as_percent_of_their_mean_size": 4.3}}}]}